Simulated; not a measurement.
{"formula": "LaAg8Al4", "space_group": "I4/mmm", "property": "surface energy and work function", "of": {"face": "(1 1 0)", "terminations": ["2 Al, with 2 Ag at 1.02 Å beneath it as cut", "2 Ag, with 2 Ag at 0.83 Å and LaAl2 at 2.29 Å beneath it as cut"]}, "method": {"name": "r²SCAN on a slab", "program": "dft", "known_error": "In our r²SCAN tests, work functions were 0.2 eV too low on average and up to 0.7 (37 faces of 16 crystals), and five elements' mean surface energies within 21% of measurement; compounds' are untested."}, "notes": ["The surface stress is rough: in our test on one face of a metal, it went from 0.8 to 1.9 N/m with the mesh and the thickness.", "The cut breaks 28.1 Ag–Ag (2.87 to 3.37 Å), 22.5 Ag–Al (2.71 to 2.85 Å) and 5.6 La–Al (3.57 Å) bonds per nm², for the two new faces together.", "The slab's two sides differ, so its energy and stress are their means, and any pair of numbers is in the order of the terminations.", "The slab is bare and stoichiometric. A learned potential (PET-OMat) chose its cut and starting positions, from which r²SCAN relaxed it, with its middle held. A reconstruction may have been missed, and no other thickness was tried."], "structure": {"cell": {"a": 9.363, "c": 5.366}, "sites": [["La", "2a", 0, 0, 0], ["Ag", "8i", 0.3465, 0, 0], ["Ag", "8j", 0.2796, 0.5, 0], ["Al", "8f", 0.25, 0.25, 0.25]], "relaxed_in": "r²SCAN", "starting_structure": "a calculated one from the Open Quantum Materials Database", "slab": {"atoms": 26, "thickness_A": 13.2, "surface_cell": {"a": 5.37, "b": 7.14, "gamma": 67.9}}}, "values": {"mean_surface_energy_J_per_m2": 1.17, "work_function_eV": [4.58, 4.3], "mean_tensile_surface_stress_averaged_over_directions_N_per_m": 1.0, "outer_atoms_move_out_from_slab_middle_A": [{"Al": -0.04}, {"Ag": -0.16}]}, "ground_state": {"method": "r²SCAN", "program": "dft", "energy_above_hull_meV_per_atom": 0, "magnetic_order": "none"}, "notes_on_the_results": {"notes": ["Another cut of this face gives 1.15 J/m², as the mean of its two sides.", "Another cut of this face gives 1.2 J/m²."]}, "run_times": {"this_property": ["The learned potential PET-OMat, first guess at the structure, which DFT may not use (13 atoms): 8 s on 4 vCPUs (AMD EPYC).", "The learned potential PET-OMat, screening and relaxations of candidate slabs, 3 runs (at most 112 atoms): from 58 s (1 face) to 4.0 min (12 faces) on 16 vCPUs, summing to 6.1 min.", "r²SCAN relaxation in a fixed cell, 2 runs (cell with vacuum): 39 s (39 atoms, 28 k-points, 5 steps) and 4.0 min (78 atoms, 16 k-points, 6 steps) on 16 vCPUs (AMD EPYC).", "r²SCAN relaxation in a fixed cell (39 atoms, 36 k-points, cell with vacuum, 4 steps): 5 s on one H100 GPU.", "r²SCAN single point (39 atoms, 66 k-points, cell with vacuum): 4 s on one H100 GPU.", "r²SCAN single point, 2 runs (13 atoms): 2.6 min (924 k-points) and 3.3 min (896 k-points) on 4 vCPUs (Intel Xeon).", "r²SCAN single point, 4 runs: from 36 s (13 atoms, 1,210 k-points) to 3.1 min (26 atoms, 504 k-points) on 16 vCPUs, summing to 7.9 min.", "r²SCAN relaxation in a fixed cell, 4 runs (cell with vacuum): from 27 s (26 atoms, 49 k-points, 5 steps) to 2.2 min (78 atoms, 18 k-points, 4 steps) on 16 vCPUs (AMD EPYC), summing to 3.7 min.", "r²SCAN single point, 6 runs: from 54 s (26 atoms, 121 k-points, cell with vacuum) to 5.3 min (78 atoms, 32 k-points, cell with vacuum) on 16 vCPUs, summing to 13 min.", "Together these used 9.9 vCPU-hours and 10 s of an H100.", "These runs were for 7 cuts of its faces together."]}}